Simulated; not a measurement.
{"formula": "Na2PbNpS4", "space_group": "P2/m", "property": "relaxed structure and formation energy", "method": {"name": "r²SCAN", "program": "dft", "known_error": "On compounds of Pa to Cm in our tests, with or without rVV10, it missed over 50 measured formation enthalpies by 0.07 to 0.08 eV per atom and 147 volumes by 2.2% on average."}, "notes": ["A learned potential took the relaxation's first steps, and DFT finished it. No distortion of lower symmetry was looked for, except any that an order of spins or orbitals brings, so the crystal may be unstable against one.", "The values with spin–orbit coupling rest on a further run, with no atom moved and the spins started along c. All the others leave it out. With Pa to Cm we haven't tested the coupling's effect on the formation energy against measurement, and it can differ much between functionals and between programs.", "The hull is built from a list of measured and predicted phases of these elements, in the same method. Most of those were relaxed by a learned potential and then loosely by DFT, which in a few left the potential's cell as it was.", "In our tests the cohesive energies of Th to Cm missed by up to 1 eV per atom.", "Without spin–orbit coupling, which lowers free atoms of Tl, Pb, Bi and Po, the cohesive energy is too high.", "A label such as Na1 counts that element's sites, in the structure's order.", "The formation energy is relative to bcc Na, fcc Pb, α-Np and orthorhombic S₈.", "Our list of phases has no other structure of this formula, so none was compared.", "A partly filled 5f shell has several states in r²SCAN, and a calculation can end in one that is up to 0.1 eV per atom above the lowest, with another gap and another ranking of the magnetic orders.", "The moments on neptunium are the spins alone, without the orbital moment, which opposes the spin and is usually as large or larger. The real moments on neptunium, and their order, may be quite different, or they may vanish.", "Neptunium has no stable isotope, so this crystal is radioactive.", "r²SCAN can choose the wrong magnetic order, or give one to a crystal that really has none."], "caution": "Some of these results are doubtful; see the notes after them.", "values": {"formation_energy_eV_per_atom": -1.456, "energy_above_hull_meV_per_atom": 20, "cohesive_energy_eV_per_atom": 4.1, "band_gap_eV": 0.87, "gap_is_direct": false, "least_direct_gap_eV": 1.0, "density_g_per_cm3": 5.29, "volume_Å3_per_atom": 24.25, "magnetic_order": "antiferromagnetic", "kind_of_order_is_decided_in_this_method": false, "net_moment_μB_per_formula_unit": 0.0, "formation_energy_with_spin_orbit_eV_per_atom": -1.418, "band_gap_with_spin_orbit_eV": 0.82, "dimensions_of_bonding": 3, "is_polar": false, "nearest_neighbours_Å": {"Np–S": 2.66, "Na–S": 2.87, "Pb–S": 2.93}, "neighbours": {"Na1": "6 S (4 at 3.02 and 2 at 3.13 Å) [NaS₆ octahedron, angles 85 to 95°]", "Na2": "6 S at 2.87 Å [NaS₆ octahedron, angles 84 to 96°]", "Pb": "6 S at 2.93 Å [PbS₆ octahedron, angles 81 to 99°]", "Np": "6 S (2 at 2.66 and 4 at 2.77 Å) [NpS₆ octahedron, angles 85 to 95°]", "S1": "1 Np at 2.66 Å, 3 Na (2 at 2.87 and 1 at 3.13 Å) and 2 Pb at 2.93 Å", "S2": "2 Np at 2.77 Å, 3 Na (1 at 2.87 and 2 at 3.02 Å) and 1 Pb at 2.93 Å"}, "lowest_mixture_of_other_formulas": [{"formula": "Na2NpS3", "space_group": "C2/m", "share_of_atoms": 0.75, "formation_energy_eV_per_atom": -1.746, "structure_is_by_analogy": true}, {"formula": "PbS", "space_group": "Fm-3m", "share_of_atoms": 0.25, "formation_energy_eV_per_atom": -0.666, "structure_is_from": "the Materials Project"}], "energy_above_that_mixture_meV_per_atom": 20}, "structure": {"cell": {"a": 6.979, "b": 4.083, "c": 7.219, "beta": 109.43}, "sites": [["Na", "1a", 0, 0, 0], ["Na", "1f", 0, 0.5, 0.5], ["Pb", "1e", 0.5, 0.5, 0], ["Np", "1g", 0.5, 0, 0.5], ["S", "2m", 0.2662, 0, 0.7258], ["S", "2n", 0.2698, 0.5, 0.2739]], "relaxed_in": "r²SCAN", "before_relaxation": {"source": "a calculated one from the Alexandria database", "space_group": "P2/m", "cell": {"a": 7.029, "b": 4.082, "c": 7.233, "beta": 109.58}, "sites": [["Na", "1a", 0, 0, 0], ["Na", "1f", 0, 0.5, 0.5], ["Pb", "1e", 0.5, 0.5, 0], ["Np", "1g", 0.5, 0, 0.5], ["S", "2m", 0.2679, 0, 0.7247], ["S", "2n", 0.2735, 0.5, 0.2761]]}}, "notes_on_the_results": {"notes": ["Through its 6 S, Na1 shares edges with 6 Na, 4 Pb and 2 Np, and corners with 6 Np. Through its 6 S, Na2 shares edges with 6 Na, 2 Pb and 4 Np, and corners with 6 Pb. Through its 6 S, Pb shares edges with 6 Na, 2 Pb and 4 Np, and corners with 6 Na. Through its 6 S, Np shares edges with 6 Na, 4 Pb and 2 Np, and corners with 6 Na.", "The magnetic order is undecided, since the lowest states are too close to rank with confidence.", "The gap depends on the order: in r²SCAN and on the same k-points, another state, with a net moment of 3.0 μB per formula unit, has a gap that is 0.13 eV narrower.", "Its gap is called direct or indirect in the zone of the magnetic cell, which is twice as large as the crystal's primitive cell and folds its bands. r²SCAN puts the filled 5f levels of neptunium too high and the empty ones too low, so the real gap may be much wider than r²SCAN's.", "Spin–orbit coupling changes the gap by at most a third, and on average narrows the direct gaps by under a third of the least one, so the bands are taken not to be inverted by it."]}, "run_times": {"relaxation_and_ground_state": ["The learned potential PET-OMat, first guess at the structure, which DFT may not use (8 atoms): 12 s on 4 vCPUs (AMD EPYC).", "r²SCAN single point, 6 runs (8 atoms): from 21 s (96 k-points, light settings) to 80 s (112 k-points, spin-polarised, light settings) on 4 vCPUs (Intel Xeon), summing to 6.1 min.", "r²SCAN single point, 12 runs (spin-polarised): from 12 s (16 atoms, 56 k-points, light settings) to 52 s (8 atoms, 256 k-points) on 16 vCPUs, summing to 6.3 min.", "r²SCAN relaxation (8 atoms, 96 k-points, spin-polarised, 5 steps): 30 s on 16 vCPUs (AMD EPYC).", "r²SCAN single point with band energies, 3 runs (16 atoms, spin-polarised): from 39 s (30 k-points, bands at 14 k-points) to 2.6 min (112 k-points, bands at 125 k-points) on 16 vCPUs (Intel Xeon), summing to 4.6 min.", "r²SCAN+SOC single point with band energies, 2 runs (16 atoms, 30 k-points): 4.0 min (bands at 14 k-points) and 7.2 min (with a search for the band edges over many further k-points) on 16 vCPUs.", "Together these used 6.5 vCPU-hours."]}}